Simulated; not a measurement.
{"formula": "Ba2InGaO5", "space_group": "Imma", "property": "point defect", "of": {"defect": "interstitial H"}, "method": {"name": "HSE06 supercell at one k-point, with the atoms held where r²SCAN left them after a search in PBEsol, and corrected for its size", "program": "VASP 6.6.1, with our DFT code for the band gap and the permittivities, and pydefect 0.10.1 for the correction", "known_error": "Hydrogen's levels were 0.09 eV from measured ones on average in eight semiconductors."}, "notes": ["Charges from +1 to −1 were calculated, in a supercell of 90 atoms whose images lie 12.2 Å apart. There, at one mean-value k-point, away from Γ, VASP relaxed eleven defect structures with PBEsol, and then, with r²SCAN, the best at each charge that the defect held. A relaxation stops, often at its first step in the second functional, once it is predicted to gain under 4 meV more in the first or 8 meV in the second, and that gain is counted. One that runs out of steps may have up to 50 meV left. The size correction (after Kumagai and Oba) uses a static permittivity of 14.2 to 20.0 by axis.", "Only its likeliest places were calculated, so a lower one may have been missed. Only the nearest neighbours are listed, so longer bonds may be left out.", "The remaining notes are on the crystal's structure and ground state.", "The gap of an oxide of Zn, Cd, In or tetravalent Sn in r²SCAN is often half the real one."], "caution": "Some of these results are doubtful; see the notes after them.", "structure": {"cell": {"a": 5.939, "b": 15.535, "c": 6.136}, "sites": [["Ba", "8h", 0, 0.1191, 0.5057], ["In", "4a", 0, 0, 0], ["Ga", "4e", 0, 0.25, 0.0651], ["O", "4c", 0.25, 0.25, 0.25], ["O", "8g", 0.25, 0.0113, 0.25], ["O", "8h", 0, 0.1459, 0.9296]], "relaxed_in": "r²SCAN", "starting_structure": "a calculated one from the Materials Project"}, "values": {"host_band_gap_eV": 2.91, "stable_charges": [1, -1], "transition_levels": [{"charges": "+1/-1", "above_valence_band_eV": 2.45, "below_conduction_band_eV": 0.46}]}, "ground_state": {"method": "r²SCAN", "program": "our DFT code", "energy_above_hull_meV_per_atom": 0, "magnetic_order": "none"}, "notes_on_the_results": {"notes": ["VASP then ran HSE06 on three of the defect's structures and on the perfect cell, with the atoms held. Those are the states that were stable in r²SCAN or might become so, and the hybrid hasn't tested any other charge. The valence-band top is the perfect cell's highest level, moved by r²SCAN's step from its k-point to the true top, and the gap of 2.9 eV is HSE06's by our DFT code.", "As the Fermi level rises through the gap, the defect's charge goes from +1 to −1. (+1/−1) lies 2.45 eV above the valence-band top and 0.46 eV below the conduction-band bottom. It takes more than one electron at once (negative U), and there the charge 0 lies 0.45 eV higher by a hydrogen-like estimate.", "Counting from the valence-band top, the study from r²SCAN's energies, in the same gap, has (+1/−1) at 2.32 eV.", "At a charge of +1, it has 1 O at 0.98 Å. At a charge of −1, it has 1 Ga at 1.80 Å.", "HSE06 often makes so wide a gap too narrow, by a few tenths of an eV or, in the widest, by over 2 eV, so levels may lie further from one edge or both than is given, and one just inside the true gap may be missed.", "The remaining notes are on the crystal's structure and ground state.", "The crystal's relaxation began in space group Ima2 with 18 atoms in the primitive cell, and ended within 0.03 Å of the higher symmetry of space group Imma."]}, "run_times": {"this_property": ["Our DFT code, r²SCAN single point, 2 runs (18 atoms): 20 s (32 k-points) and 43 s (144 k-points) on 4 vCPUs (AMD EPYC).", "Our DFT code, HSE06 single point (18 atoms, 32 k-points): 62 s on 16 vCPUs (AMD EPYC).", "Our DFT code, r²SCAN single point with band energies (18 atoms, 64 k-points, bands at 4 k-points): 27 s on 4 vCPUs (AMD EPYC).", "Our DFT code, r²SCAN DFPT Γ-point phonons, permittivity and Born charges with their ground state (18 atoms, 64 k-points, further k-points of its own for the field's response): 2.1 min on 16 vCPUs (Intel Xeon).", "pydefect, finite-size charge corrections, 13 runs: 2 to 3 s each on 4 vCPUs (AMD EPYC), summing to 33 s.", "Its runs, timed or not, include those on the perfect crystal, and the semilocal search for the defect's structures."]}}